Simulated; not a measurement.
{"formula": "BaSc(PO4)2", "space_group": "P-3m1", "property": "phonon spectrum", "method": {"name": "harmonic phonons by finite displacements in r²SCAN", "program": "Our DFT code for the forces and phonopy 4.13 for the interpolation, with our own scripts for the force constants and sums", "known_error": "In our tests of r²SCAN, 11 of 136 crystals with a measured structure had an imaginary mode, and in 7 crystals whose lowest mode was at 20i to 73i cm⁻¹, VASP's lay within 9 cm⁻¹ of it."}, "notes": ["The force constants are from frozen waves at 4 distinct wavevectors, on a superlattice that is at least 10 Å across. The softest waves were calculated again with more k-points.", "The electrons are smeared by 0.15 eV, which weakens any anomaly that comes from the Fermi surface.", "The zone's boundary is listed only where a wave doubles the cell.", "The k-points can move a metal's low modes far: in our tests a denser mesh raised one by half in one metal, and made a large imaginary one real in another.", "The spectrum is that of this magnetic state, and weak moments that the real metal lacks could hide an instability.", "The dispersion's lines are in the reciprocal axes of the conventional cell, and run from Γ up to the wave that doubles the primitive cell. A point with * is interpolated, which is least sure for the lowest branches, and can make a real mode imaginary.", "A negative frequency is an imaginary one.", "The remaining notes are on the crystal's structure and ground state.", "r²SCAN can give a metal moments that are too large, or that the real one lacks, and can choose the wrong order."], "caution": "Some of these results are doubtful; see the notes after them.", "values": {"has_imaginary_modes": true, "most_imaginary_frequency_cm-1": -31, "most_imaginary_at": "A", "highest_frequency_cm-1": 1091, "optical_frequencies_at_gamma_cm-1": [42, 64, 64, 94, 94, 101, 129, 133, 133, 149, 149, 230, 271, 271, 295, 362, 362, 384, 384, 457, 457, 500, 500, 504, 504, 937, 972, 995, 1012, 1012, 1023, 1023, 1042], "frequencies_at_zone_boundary_cm-1": {"A": [-31, -31, 20, 20, 42, 86, 86, 99, 100, 100, 155, 155, 158, 158, 216, 264, 264, 297, 368, 368, 380, 380, 437, 476, 488, 488, 513, 513, 936, 973, 992, 1012, 1012, 1023, 1023, 1049], "L": [-31, 51, 60, 66, 96, 102, 120, 128, 134, 158, 178, 187, 200, 211, 225, 264, 267, 294, 356, 361, 377, 378, 448, 462, 503, 515, 519, 520, 953, 964, 969, 977, 1018, 1030, 1030, 1086], "M": [-26, 39, 46, 55, 71, 102, 119, 144, 149, 166, 181, 188, 193, 213, 232, 255, 268, 292, 352, 361, 368, 388, 455, 457, 507, 513, 514, 520, 950, 963, 969, 977, 1018, 1027, 1030, 1088]}, "dispersion_cm-1": {"(ζ, 0, 0)": {"ζ = 0": [0, 0, 0, 42, 64, 64, 94, 94, 101, 129, 133, 133, 149, 149, 230, 271, 271, 295, 362, 362, 384, 384, 457, 457, 500, 500, 504, 504, 937, 972, 995, 1012, 1012, 1023, 1023, 1042], "ζ = 1/4*": [-23, 38, 51, 59, 67, 100, 116, 117, 133, 136, 156, 164, 169, 179, 207, 264, 279, 295, 357, 368, 374, 383, 456, 457, 503, 507, 510, 513, 943, 970, 982, 987, 1015, 1025, 1026, 1071], "ζ = 1/2": [-26, 39, 46, 55, 71, 102, 119, 144, 149, 166, 181, 188, 193, 213, 232, 255, 268, 292, 352, 361, 368, 388, 455, 457, 507, 513, 514, 520, 950, 963, 969, 977, 1018, 1027, 1030, 1088]}, "(ζ, ζ, 0)": {"ζ = 0": [0, 0, 0, 42, 64, 64, 94, 94, 101, 129, 133, 133, 149, 149, 230, 271, 271, 295, 362, 362, 384, 384, 457, 457, 500, 500, 504, 504, 937, 972, 995, 1012, 1012, 1023, 1023, 1042], "ζ = 1/3*": [33, 49, 49, 107, 107, 118, 140, 140, 155, 177, 177, 181, 191, 191, 210, 266, 266, 289, 359, 367, 367, 381, 456, 456, 505, 505, 522, 528, 956, 956, 970, 970, 1024, 1024, 1029, 1091], "ζ = 1/2": [-26, 39, 46, 55, 71, 102, 119, 144, 149, 166, 181, 188, 193, 213, 232, 255, 268, 292, 352, 361, 368, 388, 455, 457, 507, 513, 514, 520, 950, 963, 969, 977, 1018, 1027, 1030, 1088]}, "(0, 0, ζ)": {"ζ = 0": [0, 0, 0, 42, 64, 64, 94, 94, 101, 129, 133, 133, 149, 149, 230, 271, 271, 295, 362, 362, 384, 384, 457, 457, 500, 500, 504, 504, 937, 972, 995, 1012, 1012, 1023, 1023, 1042], "ζ = 1/4*": [-25, -25, 42, 48, 48, 55, 89, 89, 100, 123, 144, 144, 155, 155, 223, 268, 268, 296, 364, 364, 382, 382, 443, 470, 493, 493, 510, 510, 937, 973, 993, 1012, 1012, 1023, 1023, 1046], "ζ = 11/24*": [-31, -31, 22, 22, 42, 86, 86, 93, 100, 105, 155, 155, 158, 158, 216, 264, 264, 297, 368, 368, 380, 380, 437, 476, 488, 488, 512, 512, 936, 973, 992, 1013, 1013, 1023, 1023, 1049], "ζ = 1/2": [-31, -31, 20, 20, 42, 86, 86, 99, 100, 100, 155, 155, 158, 158, 216, 264, 264, 297, 368, 368, 380, 380, 437, 476, 488, 488, 513, 513, 936, 973, 992, 1012, 1012, 1023, 1023, 1049]}}, "density_of_states": {"bin_width_cm-1": 100, "percent_of_modes": [14, 24, 12, 11, 7, 10, 0, 0, 0, 11, 11], "percent_imaginary": 0.8}, "mean_frequency_cm-1": null, "zero_point_energy_meV_per_atom": null, "vibrational_entropy_J_per_K_mol_atoms": null, "isochoric_heat_capacity_J_per_K_mol_atoms": null}, "structure": {"cell": {"a": 5.283, "c": 7.412}, "sites": [["Ba", "1a", 0, 0, 0], ["Sc", "1b", 0, 0, 0.5], ["P", "2d", "1/3", "2/3", 0.2559], ["O", "2d", "1/3", "2/3", 0.049], ["O", "6i", 0.1752, 0.8248, 0.3234]], "relaxed_in": "r²SCAN", "starting_structure": "a calculated one from the Alexandria database"}, "ground_state": {"method": "r²SCAN", "program": "our DFT code", "energy_above_hull_meV_per_atom": 97, "magnetic_order": "ferromagnetic", "kind_of_order_is_decided_in_this_method": false}, "notes_on_the_results": {"notes": ["There are imaginary modes at 3 of the 4 wavevectors that were calculated. The lowest calculated mode is 31i cm⁻¹ at A. It has 56% of its kinetic energy on O, 29% on P and 15% on Sc, and moves the atoms mostly perpendicular to c. O moves furthest. So in r²SCAN the crystal would distort at 0 K, but that functional can invent such a mode in a magnetic metal. In our test it gave a stable ferromagnet (hcp Co) a mode of about 250i cm⁻¹ in two codes, where PBEsol has a real one at 266 cm⁻¹.", "The sums over the modes don't count as values, since they need every mode to be real. With every imaginary mode, which is 0.8% of all, taken as a real one of the same size, the sums over the zone give a mean frequency of 420 cm⁻¹, a zero-point energy of 78.1 meV per atom, and at 298 K an entropy of 22.6 and a heat capacity of 17.7 J/(K·mol of atoms). The lowest gap in the spectrum runs from 232 to 255 cm⁻¹.", "It's calculated as a metal, without LO–TO splitting, so if the real crystal has a gap, the top of each band of modes may be too low.", "The forces are those of its calculated ferromagnetic order at 0 K.", "The remaining notes are on the crystal's structure and ground state.", "The magnetic order is undecided, since a rougher run with opposed spins, which are slight within the atomic spheres, ended near or below parallel spins and wasn't followed up.", "The ground state's Fermi level lies about 0.2 eV below a gap of about 4.9 eV, with 1 hole between them for every 12 atoms. The crystal's carriers and moments are those of holes in its anions' p bands. A functional without exact exchange spreads such holes too far, and so can a hybrid on the same symmetric structure. A real crystal would probably trap them, on single anions or in bonds between two, and not be a magnetic metal."]}, "run_times": {"this_property": ["Our DFT code, r²SCAN single point, 72 runs (spin-polarised): from 11 s (12 atoms, 384 k-points) to 2.5 min (24 atoms, 432 k-points) on 16 vCPUs (AMD EPYC), summing to 97 min.", "phonopy, phonon spectrum and thermal properties from given force constants (12 atoms): 2 s on 4 vCPUs (Intel Xeon).", "phonopy, phonon density of states from given force constants (12 atoms): 2 s on 4 vCPUs (Intel Xeon).", "phonopy, phonon dispersion from given force constants (12 atoms): 1 s on 4 vCPUs (Intel Xeon).", "Together these used 26 vCPU-hours."]}}